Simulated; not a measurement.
{"formula": "MgTiRhZn", "space_group": "F-43m", "property": "orbital make-up of the electronic states", "method": {"name": "r²SCAN, with Löwdin's projections of the states", "program": "our DFT code", "known_error": "In our tests on 61 crystals, our DFT code and VASP agreed within 0.05 eV on a centre and 1 point on a share nine times in ten, but another choice of orbitals often changes a share by 10 to 60% of itself, and typically moves a centre by 0.1 eV, or by 0.3 for an early metal's d and 0.7 for a metal's p."}, "notes": ["Our DFT code projects the states on free atoms' orbitals, made orthogonal by Löwdin's method, and our own script averages over energy, so counts and shares are approximate.", "A shell's centre is the mean energy of the middle 80% of its filled states, over all its element's atoms, and its marks are the means around their 10% and 90% points. Its count includes its share of the bonds, so a formally empty shell has one too.", "In our tests against measurement (in arXiv:1505.05245 and arXiv:2007.11150), r²SCAN put the d states of Zn and Cd 1.6 to 3.2 eV too high.", "Energies are from the Fermi level, and states are counted down to −12 eV, or −17 for Ti 3d and Zn 3d. A shell may have gaps between its marks, so its centre is a mean and needn't be a level. Weight in a distant band can pull a mark far out, and the centre too.", "Densities of states are of both spins, and are converged to about 5%, except beside narrow peaks and in dips. Those at the Fermi level are averaged over about 0.1 eV, so beside a steep edge they take in its tail.", "The rest of the states lies in shells that aren't named, such as most elements' outer s, or in no orbital, as between the atoms. Most metals' empty p shells aren't projected on, so their neighbours' counts and shares take in part of that weight."], "values": {"filled_shells": {"Ti 3d": {"electrons_per_atom": 3.1, "centre_eV": -1.76, "lower_mark_eV": -4.3, "upper_mark_eV": -0.2}, "Rh 4d": {"electrons_per_atom": 8.6, "centre_eV": -2.72, "lower_mark_eV": -3.9, "upper_mark_eV": -1.6}, "Zn 3d": {"electrons_per_atom": 9.9, "centre_eV": -7.46, "lower_mark_eV": -7.5, "upper_mark_eV": -7.4}}, "states_at_the_fermi_level_per_eV_per_atom": 0.71, "mean_states_per_eV_per_atom_in_ranges_from_the_fermi_level": {"−1.5 to 0 eV": 0.54, "−0.3 to 0 eV": 0.7, "0 to 0.3 eV": 0.76, "0 to 1.5 eV": 0.8}, "shares_at_the_fermi_level_percent": {"Ti 3d": 63, "Rh 4d": 14, "Zn 3d": 1, "the rest": 22}, "states_at_the_fermi_level_per_eV_per_atom_of_its_element": {"Ti 3d": 1.79, "Rh 4d": 0.38, "Zn 3d": 0.027}}, "structure": {"cell": {"a": 6.233}, "sites": [["Mg", "4a", 0, 0, 0], ["Ti", "4b", 0.5, 0.5, 0.5], ["Rh", "4c", 0.25, 0.25, 0.25], ["Zn", "4d", 0.75, 0.75, 0.75]], "relaxed_in": "r²SCAN", "starting_structure": "a calculated one from the Alexandria database"}, "ground_state": {"method": "r²SCAN", "program": "our DFT code", "energy_above_hull_meV_per_atom": 87, "magnetic_order": "none"}, "notes_on_the_results": {"notes": ["Within 1.5 eV of the Fermi level the density of states, per eV and atom and averaged over about 0.1 eV, is highest (2.30) at +1.45 eV. Within 1.5 eV of the Fermi level it is lowest (0.13) at +0.50 eV."]}, "run_times": {"this_property": ["Our DFT code, r²SCAN single point with density of states (4 atoms, 10×10×10 k-mesh, 18×18×18 k-mesh for the density of states): 29 s on 4 vCPUs (Intel Xeon)."]}}